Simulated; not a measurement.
{"material": "amorphous SiO₂/largely crystalline HfO₂ with an oxide layer of 50% Ba and 50% Te", "family": "dipole layers between amorphous silica and largely crystalline hafnia", "design": {"dopant": "Te", "codopant": "Ba", "share": 50}, "added_cations_1e14_per_cm2": {"Ba": 3.63, "Te": 3.63}, "method": "Learned potentials made this structure. NEP89 quenched the two films, and PET-MAD relaxed them, and then, with every mass set to 25 u, melted the middle of the stack at 5000 K, held it at 3200 K for 4.5 ps, cooled it to 1400 K in 9 ps and then to 100 K, and relaxed it. r²SCAN at 500 eV (PAW, Γ point, dipole correction) then relaxed it for up to 12 steps, towards 0.12 eV/Å. Atoms tagged 0 stayed where the potentials put them, and those tagged 2 moved as one body. The undoped stacks' and crystalline oxides' values were calculated beforehand in the DFT code, with the same PAW files. A threshold shift is the vacuum step of a blank, which is the same stack with a layer of HfO₂, less this stack's.", "check_against_measurements": "This method missed its check: for six elements, differences between mean shifts were 0.32 V off, where 0.25 was allowed and predicting no change gives 0.44. That supports a large change's direction, and not its size. The other quantities are unchecked. No measured shift was compared for Ba. No measured shift was compared for Te.", "limits": "There is no silicon channel, gate metal or fixed charge, and the layer was put at the interface by hand. The potentials have no explicit long-range electrostatics. PET-MAD's energies favour large dipoles more than r²SCAN's do, so it probably exaggerates differences between layers. The slab's free faces can set its gap. The melt's height is fixed by an assumed volume for each oxide, which the added thickness mostly repeats.", "note": "This is one small glass. Its step scatters from glass to glass by 0.6 to 1.2 V, depending on the layer, so only the mean of many is a prediction. A state's shares are as the DFT code divides it among the atoms, and another division would give other shares.", "zero_of_the_shifts": "The blank only adds HfO₂ to HfO₂, which should shift nothing, yet its vacuum step lies 0.26 ± 0.05 V from that of the stack with no layer, for an unknown cause. So the zero of these shifts is unsure by about that much, and those from the blank were mostly more negative than the measured ones.", "threshold_shift_of_all_cells_V": {"mean": -1.042, "standard_error": 0.08, "cells": 127, "mean_from_the_stack_with_no_layer": -0.766}, "r2SCAN": {"vacuum_step_hafnia_less_silica_eV": 0.322, "slab_gap_eV": 2.662, "highest_filled_state_shares": {"Si": 0.0, "O": 0.95, "Hf": 0.05, "Ba": 0.0, "Te": 0.0}, "lowest_empty_state_shares": {"Si": 0.02, "O": 0.45, "Hf": 0.04, "Ba": 0.01, "Te": 0.48}, "threshold_shift_V": -2.414, "largest_force_left_eV_per_angstrom": 0.077, "dopants": {"Ba": {"effective_coordination_number": 6.06, "oxygen_bond_angstrom": 2.76, "share_of_its_oxygens_on_Si": 0.31, "share_of_its_oxygens_on_Hf": 0.69}, "Te": {"effective_coordination_number": 3.03, "oxygen_bond_angstrom": 1.904, "share_of_its_oxygens_on_Si": 0.25, "share_of_its_oxygens_on_Hf": 0.67}}, "Si_O_Si_bridges": 44, "oxygens_on_one_Si": 8, "O_O_bonds": 0}, "structure_from_the_learned_potentials": {"cell_angstrom": [10.5, 10.5, 30.0], "elements": "Si O Si Si Si O O O O Si O O Si O O O O O Si O O Si O O Si Si O Si O Si O O O O Si O O Si O Si O O O Si Si O Si Si Si O Si O O O Si O O O O O O O O Si O O O O O Si O O O Hf Hf Hf Hf Hf Hf O Hf O Hf O O O O O Hf Hf O O O O Hf O O O Hf O O O O O Hf O O O O Hf Hf Hf Hf O O O O O O O O Hf O Hf O O O Hf O O O O Hf O O O O Hf O Hf O O Hf O Ba O Te O O O O O O O Te O Te O Te Ba O Ba Ba O", "tags": "11110110001110111110001100100110001001000111100100111100011001000011011112122121111121212221122221111212121121221211221111211221112211222222122211111111111111111111", "positions_angstrom": [[4.958, 4.134, 15.52], [4.534, 0.669, 15.518], [6.002, 7.734, 11.555], [2.329, 7.382, 9.582], [8.864, 7.868, 6.411], [10.189, 2.044, 11.882], [1.745, 6.23, 10.571], [5.533, 2.681, 6.748], [7.373, 4.471, 6.108], [2.384, 2.802, 8.964], [2.97, 10.037, 12.861], [9.297, 3.95, 10.397], [5.154, 4.948, 11.724], [10.433, 10.126, 8.639], [4.534, 10.154, 10.569], [8.732, 1.147, 9.873], [8.952, 8.061, 10.52], [3.304, 1.78, 9.801], [7.885, 7.439, 9.442], [9.747, 3.645, 5.46], [7.304, 3.575, 8.553], [9.928, 2.061, 5.84], [6.119, 6.206, 12.156], [9.25, 10.156, 12.075], [4.35, 5.27, 8.868], [6.373, 3.944, 7.259], [2.431, 8.7, 10.536], [0.784, 9.171, 7.627], [3.167, 4.187, 8.749], [2.023, 5.51, 12.03], [1.096, 4.163, 11.951], [6.188, 0.344, 5.73], [8.029, 0.079, 7.575], [1.421, 7.861, 8.313], [0.159, 3.31, 10.987], [2.064, 2.247, 7.501], [4.922, 0.519, 8.082], [6.103, 2.083, 11.91], [10.311, 8.581, 6.49], [8.949, 4.845, 6.241], [3.718, 6.763, 8.948], [8.797, 3.904, 15.709], [7.123, 8.625, 12.336], [8.527, 4.503, 9.095], [4.665, 0.93, 9.625], [1.906, 10.106, 6.944], [2.13, 1.106, 6.367], [8.946, 1.108, 11.469], [5.07, 1.144, 6.582], [5.334, 5.141, 7.6], [3.541, 9.328, 11.541], [4.506, 8.09, 11.973], [5.836, 1.798, 10.346], [7.887, 5.86, 9.634], [7.746, 10.481, 5.969], [3.649, 1.097, 5.784], [9.071, 6.394, 5.736], [5.251, 4.91, 10.132], [5.883, 3.624, 12.269], [9.815, 1.931, 7.469], [0.899, 1.515, 5.369], [5.195, 1.199, 12.959], [9.45, 4.824, 7.798], [9.256, 0.728, 8.408], [8.181, 7.773, 7.896], [7.981, 8.925, 5.53], [3.609, 5.074, 12.129], [7.615, 1.618, 12.262], [8.751, 1.072, 5.252], [8.787, 8.592, 12.059], [6.397, 7.867, 9.983], [0.978, 2.881, 9.691], [1.671, 10.291, 16.41], [7.028, 9.19, 24.319], [7.954, 3.014, 17.298], [8.778, 6.606, 23.22], [5.276, 1.354, 23.217], [3.605, 1.532, 20.116], [5.276, 6.603, 23.221], [8.711, 1.459, 21.03], [5.364, 7.716, 17.011], [7.162, 4.658, 18.194], [7.212, 5.877, 20.005], [9.977, 5.744, 18.7], [1.775, 10.485, 24.688], [5.336, 1.437, 21.093], [0.031, 5.197, 22.741], [1.613, 6.349, 21.084], [0.027, 9.192, 24.32], [1.776, 6.604, 23.224], [0.024, 10.446, 22.735], [5.955, 9.556, 17.407], [7.89, 7.562, 18.927], [3.525, 10.441, 22.733], [0.027, 3.94, 24.322], [7.028, 2.467, 22.929], [1.774, 2.79, 24.745], [5.736, 4.226, 20.293], [2.364, 9.075, 18.198], [10.346, 6.224, 15.89], [5.421, 6.51, 18.592], [8.778, 8.041, 24.747], [1.801, 1.322, 20.923], [5.276, 10.482, 24.69], [7.052, 2.738, 20.682], [0.028, 7.723, 22.929], [3.466, 8.164, 16.831], [8.441, 4.154, 20.498], [8.775, 10.483, 24.694], [5.046, 4.414, 18.351], [8.778, 1.355, 23.219], [3.527, 9.19, 24.318], [10.358, 5.323, 20.629], [1.777, 8.044, 24.748], [5.747, 7.695, 14.874], [5.515, 6.774, 21.111], [7.029, 10.44, 22.734], [3.526, 7.716, 22.932], [3.305, 5.045, 19.201], [6.693, 1.929, 18.848], [0.709, 3.605, 20.051], [3.562, 6.444, 20.5], [0.026, 2.474, 22.927], [9.388, 7.291, 17.619], [5.686, 3.159, 16.622], [7.028, 7.717, 22.93], [8.774, 5.232, 24.691], [5.433, 1.065, 17.418], [7.571, 6.916, 16.391], [6.113, 4.903, 14.668], [5.277, 2.79, 24.744], [3.523, 5.189, 22.738], [10.448, 1.814, 20.076], [3.271, 8.185, 19.706], [7.024, 5.191, 22.736], [3.526, 2.467, 22.93], [5.275, 5.232, 24.694], [3.525, 3.939, 24.321], [8.778, 2.791, 24.747], [1.774, 1.356, 23.216], [0.591, 0.246, 18.728], [5.277, 8.041, 24.744], [7.027, 3.938, 24.319], [1.777, 5.233, 24.7], [1.282, 8.279, 14.603], [8.786, 6.572, 21.136], [10.445, 0.412, 16.91], [0.75, 8.004, 17.989], [3.925, 0.104, 18.822], [3.988, 2.585, 18.462], [4.209, 5.178, 16.489], [9.563, 2.332, 18.27], [9.408, 7.935, 13.345], [4.06, 3.251, 14.516], [3.599, 1.389, 14.061], [7.304, 1.281, 16.463], [10.16, 4.773, 14.617], [1.012, 3.663, 15.161], [7.18, 6.481, 14.586], [6.317, 9.26, 20.442], [1.574, 6.248, 13.339], [1.485, 4.543, 17.545], [7.295, 10.086, 14.745], [9.432, 9.323, 16.548]]}, "structure_after_r2SCAN": {"cell_angstrom": [10.5, 10.5, 30.0], "elements": "Si O Si Si Si O O O O Si O O Si O O O O O Si O O Si O O Si Si O Si O Si O O O O Si O O Si O Si O O O Si Si O Si Si Si O Si O O O Si O O O O O O O O Si O O O O O Si O O O Hf Hf Hf Hf Hf Hf O Hf O Hf O O O O O Hf Hf O O O O Hf O O O Hf O O O O O Hf O O O O Hf Hf Hf Hf O O O O O O O O Hf O Hf O O O Hf O O O O Hf O O O O Hf O Hf O O Hf O Ba O Te O O O O O O O Te O Te O Te Ba O Ba Ba O", "tags": "11110110001110111110001100100110001001000111100100111100011001000011011112122121111121212221122221111212121121221211221111211221112211222222122211111111111111111111", "positions_angstrom": [[4.986, 4.187, 15.504], [4.582, 0.722, 15.514], [6.022, 7.768, 11.56], [2.336, 7.388, 9.582], [8.864, 7.868, 6.411], [10.183, 2.067, 11.882], [1.746, 6.232, 10.558], [5.533, 2.681, 6.748], [7.373, 4.471, 6.108], [2.384, 2.802, 8.964], [2.959, 10.056, 12.849], [9.314, 3.978, 10.391], [5.186, 4.971, 11.708], [10.433, 10.126, 8.639], [4.542, 10.154, 10.561], [8.74, 1.162, 9.865], [8.966, 8.073, 10.502], [3.302, 1.775, 9.792], [7.884, 7.453, 9.447], [9.747, 3.645, 5.46], [7.304, 3.575, 8.553], [9.928, 2.061, 5.84], [6.144, 6.231, 12.127], [9.28, 10.167, 12.053], [4.35, 5.27, 8.868], [6.373, 3.944, 7.259], [2.45, 8.704, 10.526], [0.784, 9.171, 7.627], [3.167, 4.187, 8.749], [2.051, 5.519, 12.017], [1.134, 4.165, 11.929], [6.188, 0.344, 5.73], [8.029, 0.079, 7.575], [1.421, 7.861, 8.313], [0.169, 3.324, 10.986], [2.064, 2.247, 7.501], [4.922, 0.519, 8.082], [6.103, 2.099, 11.907], [10.311, 8.581, 6.49], [8.949, 4.845, 6.241], [3.718, 6.763, 8.948], [8.829, 4.046, 15.66], [7.16, 8.646, 12.327], [8.523, 4.513, 9.099], [4.669, 0.933, 9.63], [1.906, 10.106, 6.944], [2.13, 1.106, 6.367], [8.951, 1.115, 11.467], [5.07, 1.144, 6.582], [5.334, 5.141, 7.6], [3.544, 9.342, 11.547], [4.524, 8.114, 11.976], [5.833, 1.815, 10.336], [7.879, 5.871, 9.626], [7.746, 10.481, 5.969], [3.649, 1.097, 5.784], [9.071, 6.394, 5.736], [5.268, 4.912, 10.115], [5.924, 3.651, 12.242], [9.815, 1.931, 7.469], [0.899, 1.515, 5.369], [5.16, 1.251, 12.938], [9.45, 4.824, 7.798], [9.256, 0.728, 8.408], [8.181, 7.773, 7.896], [7.981, 8.925, 5.53], [3.636, 5.085, 12.098], [7.611, 1.614, 12.242], [8.751, 1.072, 5.252], [8.823, 8.6, 12.051], [6.403, 7.898, 9.978], [0.977, 2.876, 9.688], [1.766, 10.454, 16.292], [7.112, 9.363, 24.27], [8.025, 3.095, 17.258], [8.862, 6.778, 23.171], [5.36, 1.527, 23.168], [3.701, 1.562, 20.118], [5.36, 6.776, 23.172], [8.787, 1.585, 20.963], [5.439, 7.788, 16.956], [7.234, 4.72, 18.156], [7.275, 5.999, 19.983], [10.136, 5.88, 18.648], [1.859, 10.658, 24.639], [5.453, 1.56, 21.047], [0.115, 5.37, 22.691], [1.695, 6.492, 21.035], [0.112, 9.365, 24.27], [1.86, 6.777, 23.175], [0.108, 10.619, 22.686], [6.062, 9.627, 17.315], [8.014, 7.66, 18.842], [3.609, 10.614, 22.684], [0.111, 4.113, 24.272], [7.112, 2.64, 22.88], [1.859, 2.963, 24.696], [5.821, 4.36, 20.267], [2.464, 9.198, 18.108], [10.457, 6.275, 15.835], [5.523, 6.602, 18.525], [8.862, 8.214, 24.698], [1.874, 1.447, 20.876], [5.36, 10.655, 24.641], [7.138, 2.868, 20.646], [0.112, 7.896, 22.88], [3.558, 8.282, 16.735], [8.514, 4.304, 20.464], [8.859, 10.656, 24.645], [5.112, 4.506, 18.339], [8.862, 1.528, 23.17], [3.611, 9.363, 24.269], [10.44, 5.473, 20.6], [1.861, 8.217, 24.699], [5.832, 7.685, 14.826], [5.611, 6.954, 21.045], [7.113, 10.613, 22.685], [3.61, 7.889, 22.883], [3.388, 5.195, 19.158], [6.779, 2.025, 18.802], [0.741, 3.721, 20.029], [3.64, 6.587, 20.464], [0.11, 2.647, 22.877], [9.502, 7.374, 17.547], [5.699, 3.22, 16.613], [7.112, 7.89, 22.881], [8.858, 5.405, 24.642], [5.516, 1.141, 17.404], [7.672, 6.967, 16.335], [6.156, 4.912, 14.637], [5.361, 2.963, 24.694], [3.607, 5.362, 22.689], [10.539, 1.916, 20.034], [3.297, 8.285, 19.611], [7.108, 5.364, 22.686], [3.61, 2.64, 22.881], [5.359, 5.404, 24.644], [3.61, 4.112, 24.272], [8.862, 2.964, 24.698], [1.858, 1.529, 23.167], [0.698, 0.374, 18.629], [5.361, 8.214, 24.695], [7.111, 4.111, 24.27], [1.861, 5.406, 24.651], [1.417, 8.313, 14.642], [8.862, 6.733, 21.075], [10.545, 0.535, 16.82], [0.847, 8.153, 17.841], [4.022, 0.185, 18.752], [4.048, 2.684, 18.516], [4.259, 5.263, 16.45], [9.646, 2.439, 18.214], [9.466, 7.929, 13.314], [4.074, 3.298, 14.508], [3.617, 1.438, 14.105], [7.359, 1.381, 16.398], [10.242, 4.826, 14.592], [1.045, 3.683, 15.16], [7.253, 6.462, 14.571], [6.728, 9.418, 20.419], [1.616, 6.264, 13.325], [1.565, 4.549, 17.557], [7.384, 10.077, 14.8], [9.51, 9.459, 16.488]]}, "run_times": ["melt and quench of 2 cells with the learned potential PET-MAD, 64 runs (164 atoms): 2,436 to 5,922 s each on 4 vCPUs (AMD EPYC, Intel Xeon).", "r²SCAN relaxation, 127 runs (164 atoms): 134 to 1,048 s each on 16 vCPUs (AMD EPYC, Intel Xeon).", "HSE06 single point, 4 runs (164 atoms): 400 to 877 s each on 16 vCPUs (AMD EPYC, Intel Xeon)."]}